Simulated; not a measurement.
{"formula": "Ba3Al2(PO4)4", "space_group": "P-1", "property": "relaxed structure and formation energy", "method": {"name": "r²SCAN", "program": "dft", "known_error": "On oxides and halides in our tests, it missed measured formation enthalpies by 0.07 eV per atom and volumes by 1% on average. Its competing phases and elements may have used any of our builds. Put on one zero, their energies agreed within 0.13 meV per atom in nine of ten, but about one magnetic run in fifty ended in another state."}, "notes": ["A learned potential took the relaxation's first steps, and DFT finished it. No distortion of lower symmetry was looked for, except any that an order of spins or orbitals brings, so the crystal may be unstable against one.", "The hull is built from a list of measured and predicted phases of these elements, in the same method. Most of those were relaxed by a learned potential and then loosely by DFT, which in a few left the potential's cell as it was.", "A label such as Ba1 counts that element's sites, in the structure's order.", "The formation energy is relative to bcc Ba, fcc Al, black P (measured enthalpies usually start from red P or else from white P, which lies higher) and O₂ molecules.", "Our list of phases has no other structure of this formula, so none was compared.", "The gap in r²SCAN is typically 20 to 30% too narrow, by our tests."], "values": {"formation_energy_eV_per_atom": -3.02, "energy_above_hull_meV_per_atom": 0, "cohesive_energy_eV_per_atom": 5.91, "band_gap_eV": 5.78, "gap_is_direct": false, "least_direct_gap_eV": 5.81, "density_g_per_cm3": 3.88, "volume_Å3_per_atom": 14.49, "magnetic_order": "none", "dimensions_of_bonding": 3, "is_polar": false, "nearest_neighbours_Å": {"P–O": 1.5, "Al–O": 1.74, "Ba–O": 2.64}, "neighbours": {"Ba1": "8 O at 2.64 to 2.97 Å [1 more O at 3.59 Å]", "Ba2": "10 O at 2.70 to 3.14 Å", "Ba3": "9 O at 2.64 to 3.03 Å", "Al1": "4 O (2 at 1.74, 1 at 1.75 and 1 at 1.77 Å) [AlO₄ tetrahedron, angles 102 to 114°]", "Al2": "5 O at 1.80 to 1.89 Å [AlO₅ square pyramid]", "P1, P2, P3 and P4": "4 O at 1.50 to 1.59 Å", "O1, O4, O5, O8, O10, O12 and O13": "1 P at 1.54 to 1.59 Å, 1 Al at 1.74 to 1.84 Å (P–O–Al 119 to 152°) and 1 Ba at 2.76 to 3.03 Å", "O2": "1 P at 1.51 Å and 1 Al at 1.83 Å (P–O–Al 160°)", "O3, O7, O11 and O15": "1 P at 1.52 to 1.53 Å and 3 Ba at 2.64 to 2.99 Å", "O6, O9 and O14": "1 P at 1.50 to 1.53 Å and 2 Ba at 2.64 to 2.92 Å", "O16": "1 P at 1.55 Å, 1 Al at 1.89 Å (P–O–Al 146°) and 2 Ba at 2.77 and 3.14 Å"}, "shortest_distances_of_other_pairs_Å": {"Ba–P": 3.31, "Ba–Al": 3.77}, "lowest_mixture_of_other_formulas": [{"formula": "Ba3(PO4)2", "space_group": "R-3m", "share_of_atoms": 0.52, "formation_energy_eV_per_atom": -3.151, "structure_is_from": "the Materials Project"}, {"formula": "AlPO4", "space_group": "P3_221", "share_of_atoms": 0.48, "formation_energy_eV_per_atom": -2.86, "structure_is_from": "the Materials Project"}], "energy_above_that_mixture_meV_per_atom": -9}, "structure": {"cell": {"a": 8.916, "b": 9.372, "c": 9.73, "alpha": 108.01, "beta": 93.36, "gamma": 108.02}, "sites": [["Ba", "2i", 0.0093, 0.2561, 0.1026], ["Ba", "2i", 0.3686, 0.6742, 0.6449], ["Ba", "2i", 0.423, 0.1934, 0.9267], ["Al", "2i", 0.195, 0.727, 0.2771], ["Al", "2i", 0.2388, 0.225, 0.5251], ["P", "2i", 0.1496, 0.911, 0.5974], ["P", "2i", 0.1642, 0.4441, 0.8223], ["P", "2i", 0.2777, 0.0355, 0.1917], ["P", "2i", 0.3991, 0.543, 0.2941], ["O", "2i", 0.0182, 0.5701, 0.1874], ["O", "2i", 0.0298, 0.1283, 0.4317], ["O", "2i", 0.1731, 0.0609, 0.0784], ["O", "2i", 0.1914, 0.8636, 0.1912], ["O", "2i", 0.1895, 0.3827, 0.6604], ["O", "2i", 0.1977, 0.3445, 0.9078], ["O", "2i", 0.2008, 0.88, 0.7342], ["O", "2i", 0.2056, 0.8044, 0.4671], ["O", "2i", 0.2521, 0.4755, 0.3577], ["O", "2i", 0.2438, 0.0872, 0.6178], ["O", "2i", 0.2536, 0.6242, 0.8872], ["O", "2i", 0.3032, 0.1549, 0.3477], ["O", "2i", 0.3638, 0.6716, 0.2355], ["O", "2i", 0.4382, 0.4194, 0.1756], ["O", "2i", 0.4419, 0.049, 0.1478], ["O", "2i", 0.4548, 0.3625, 0.58]], "relaxed_in": "r²SCAN", "before_relaxation": {"source": "a calculated one from the Open Quantum Materials Database", "space_group": "P-1", "cell": {"a": 8.871, "b": 9.318, "c": 9.654, "alpha": 107.79, "beta": 93.5, "gamma": 108.12}, "sites": [["Ba", "2i", 0.0084, 0.2553, 0.1024], ["Ba", "2i", 0.3671, 0.6757, 0.645], ["Ba", "2i", 0.4229, 0.1922, 0.9255], ["Al", "2i", 0.1946, 0.7252, 0.2771], ["Al", "2i", 0.2392, 0.2268, 0.5249], ["P", "2i", 0.1512, 0.9121, 0.5997], ["P", "2i", 0.1659, 0.446, 0.8248], ["P", "2i", 0.2776, 0.0348, 0.1899], ["P", "2i", 0.3976, 0.5406, 0.2932], ["O", "2i", 0.0177, 0.566, 0.1839], ["O", "2i", 0.0297, 0.1269, 0.43], ["O", "2i", 0.1735, 0.0614, 0.0745], ["O", "2i", 0.187, 0.8622, 0.1902], ["O", "2i", 0.1878, 0.3847, 0.6594], ["O", "2i", 0.1991, 0.343, 0.909], ["O", "2i", 0.202, 0.8801, 0.7385], ["O", "2i", 0.2084, 0.8042, 0.4692], ["O", "2i", 0.2468, 0.4738, 0.3561], ["O", "2i", 0.2481, 0.0899, 0.6207], ["O", "2i", 0.2577, 0.6278, 0.8915], ["O", "2i", 0.3049, 0.156, 0.3474], ["O", "2i", 0.366, 0.6727, 0.2342], ["O", "2i", 0.4378, 0.4165, 0.174], ["O", "2i", 0.4434, 0.0466, 0.1462], ["O", "2i", 0.4555, 0.3663, 0.5784]]}}, "notes_on_the_results": {"notes": ["Through its 8 O, Ba1 shares edges with 4 Ba and 2 P, and corners with 2 Ba, 2 Al and 4 P. Through its 10 O, Ba2 shares a face with 1 Ba, edges with 3 Ba, 2 Al and 5 P, and corners with 1 Ba and 1 Al. Through its 9 O, Ba3 shares a face with 1 Ba, edges with 4 Ba and 2 P, and corners with 1 Ba, 2 Al and 5 P. Through its 4 O, Al1 shares corners with 4 Ba and 4 P. Through its 5 O, Al2 shares edges with 2 Ba, and corners with 1 Ba and 5 P. Through its 4 O, P1 shares edges with 2 Ba, and corners with 1 Ba and 3 Al. Through their 4 O, P2 and P4 each share edges with 2 Ba, and corners with 3 Ba and 2 Al. Through its 4 O, P3 shares edges with 3 Ba, and corners with 2 Ba and 2 Al.", "The relaxed crystal is itself among the listed phases, one from OQMD.", "No moments survive from a start with parallel spins.", "The band gap is indirect, from the zone-boundary point k = (0, 0, 0.5) to Γ. The least direct gap lies at Γ. Here k is in the reciprocal axes of the conventional cell."]}, "run_times": {"relaxation_and_ground_state": ["The learned potential PET-MAD, first guess at the structure, which DFT may not use (50 atoms): 24 s on 4 vCPUs (AMD EPYC).", "r²SCAN single point, 2 runs (50 atoms): 26 s (18 k-points, spin-polarised) and 35 s (64 k-points) on 16 vCPUs (AMD EPYC).", "r²SCAN relaxation (50 atoms, 18 k-points, 6 steps): 24 s on 16 vCPUs (AMD EPYC).", "r²SCAN single point with band energies, 2 runs (50 atoms, 18 k-points): 16 s (bands at 14 k-points) and 45 s (bands at 76 k-points) on 16 vCPUs (AMD EPYC).", "Together these used 41 vCPU-minutes."]}}